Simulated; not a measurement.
{"formula": "KMnSb", "space_group": "P4/nmm", "property": "dielectric response", "method": {"name": "r²SCAN+rVV10 finite displacements for the vibrations and the Born charges, by forces and Berry phases, and HSE06 perturbation theory for the electronic permittivity, at 0 K, in its magnetic order", "program": "dft", "known_error": "In our tests of this method on magnetic insulators in which HSE06 gave a value, most of them with a U, the electronic permittivity was typically 5% from the measured one (12 crystals, whose mean errors reached 10%), and the static one typically 7% (15, many measured at room temperature, whose mean errors reached 21%)."}, "notes": ["Perturbation theory here doesn't take r²SCAN with spin, so the electronic permittivity is HSE06's, on the same structure.", "The indices and the reflectance, at normal incidence, hold well below the gap and above the vibrations, and the polarisability is by Clausius and Mossotti's relation. A single permittivity is a mean over directions, and the single index and the reflectance follow from the mean electronic permittivity. The principal indices are listed lowest first, and the birefringence is their spread.", "Tensors have x along a and y in the plane of a and b, and a Born tensor is that of the atom at its site's listed position, with a row for each direction of the field.", "The listed frequencies are harmonic, at Γ and transverse, with each degenerate set given once. Stability away from Γ wasn't calculated.", "The values leave out spin–orbit coupling.", "The remaining notes are on the crystal's structure and ground state.", "Without a U, the gap in r²SCAN+rVV10 of a compound with moments on an open d shell can be several times too narrow.", "With spin–orbit coupling a gap in r²SCAN+rVV10 is usually too narrow, so it needn't be nearer the real one than the gap without.", "r²SCAN+rVV10 can choose the wrong magnetic order, or give one to a crystal that really has none."], "caution": "Some of these results are doubtful; see the notes after them.", "structure": {"origin_choice": 2, "cell": {"a": 4.626, "c": 8.114}, "sites": [["K", "2c", 0.25, 0.25, 0.3492], ["Mn", "2a", 0.75, 0.25, 0], ["Sb", "2c", 0.25, 0.25, 0.8073]], "relaxed_in": "r²SCAN+rVV10", "starting_structure": "a measured one from the Crystallography Open Database"}, "values": {"static_permittivity": 9.98, "electronic_permittivity": 7.14, "ionic_permittivity": 2.84, "refractive_index": 2.67, "principal_refractive_indices": [2.351, 2.819, 2.819], "birefringence": 0.468, "reflectance_below_the_gap": 0.207, "electronic_polarisability_Å3_per_formula_unit": 13.9, "static_permittivity_tensor": [[10.8, 0, 0], [0, 10.8, 0], [0, 0, 8.29]], "electronic_permittivity_tensor": [[7.95, 0, 0], [0, 7.95, 0], [0, 0, 5.53]], "born_charges_e": [{"site": "K", "mean": 1.11, "tensor": [[1.0, 0, 0], [0, 1.0, 0], [0, 0, 1.33]]}, {"site": "Mn", "mean": 1.16, "tensor": [[1.62, 0, 0], [0, 1.62, 0], [0, 0, 0.24]]}, {"site": "Sb", "mean": -2.26, "tensor": [[-2.61, 0, 0], [0, -2.61, 0], [0, 0, -1.57]]}], "infrared_active_frequencies_cm-1": [114, 117, 173, 201], "permittivity_that_each_adds": [0.9, 0.53, 1.38, 0.02], "other_optical_frequencies_cm-1": [72, 117, 119, 128, 152, 173], "highest_polar_longitudinal_frequency_cm-1": 202}, "ground_state": {"method": "r²SCAN+rVV10", "program": "dft", "energy_above_hull_meV_per_atom": 0, "magnetic_order": "antiferromagnetic"}, "notes_on_the_results": {"notes": ["Of the 2.84 that the ions add to the mean permittivity, 1.38 comes from the vibration at 173 cm⁻¹ (kinetic energy 64% Mn and 35% Sb), 0.90 from that at 114 cm⁻¹ (80% K and 19% Sb) and 0.53 from that at 117 cm⁻¹ (81% K and 11% Mn). The polar vibrations' mean frequency, weighted by what each adds and taken over inverse squares, is 135 cm⁻¹.", "The lowest optical vibration's kinetic energy is 67% Sb, 20% Mn and 13% K, and the highest one's 74% Mn and 24% Sb.", "Where the gap without exact exchange is narrow or closed, as it is here, HSE06's electronic permittivity can be far off.", "Whether it has a gap depends on its magnetic state, since it is a metal in at least one other that was tried.", "The structure's symmetry forbids piezoelectricity.", "For comparison, the crystal was relaxed again and calculated wholly in PBEsol, with a U of 3.9 eV on Mn, without dispersion forces. Its volume there is 2.9% larger. Its gap on the k-mesh is then 1.15 eV. That gives a mean electronic permittivity of 8.22 and a static one of 11.9, with the lowest vibration at 71 cm⁻¹. That relaxation, and any run in PBEsol with phonons or Berry phases, count in this record's times, but not in its values."]}, "run_times": {"this_property": ["r²SCAN+rVV10 finite-difference Γ-point phonons with their ground state (6 atoms, 128 k-points, spin-polarised): 2.1 min on 16 vCPUs (Intel Xeon).", "r²SCAN+rVV10 single point with Berry-phase polarisation, 6 runs (6 atoms, 320 k-points, spin-polarised): 41 to 72 s each on 4 vCPUs, summing to 5.8 min.", "r²SCAN+rVV10 single point with Berry-phase polarisation, 3 runs (6 atoms, 320 k-points, spin-polarised): 14 to 26 s each on 16 vCPUs, summing to 55 s.", "HSE06 single point (6 atoms, 75 k-points, spin-polarised): 53 s on 16 vCPUs (Intel Xeon).", "HSE06 DFPT permittivity and Born charges with their ground state (6 atoms, 75 k-points, further k-points of its own for the field's response, spin-polarised): 8.0 min on 32 vCPUs (Intel Xeon).", "PBEsol+U single point, 2 runs (6 atoms, spin-polarised): 6 s (75 k-points) and 10 s (192 k-points) on 4 vCPUs (AMD EPYC).", "PBEsol+U relaxation (6 atoms, 75 k-points, spin-polarised, 5 steps): 11 s on 4 vCPUs (AMD EPYC).", "PBEsol+U single point with band energies, 2 runs (6 atoms, 192 k-points, spin-polarised): 10 s (bands at 12 k-points) and 14 s (bands at 59 k-points) on 4 vCPUs (AMD EPYC).", "PBEsol+U DFPT Γ-point phonons, permittivity and Born charges with their ground state (6 atoms, 128 k-points, further k-points of its own for the field's response, spin-polarised): 39 s on 16 vCPUs (AMD EPYC).", "Together these used 5.9 vCPU-hours."]}}